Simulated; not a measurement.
{"formula": "Sr3Ag2In7", "space_group": "R-3m", "property": "relaxed structure and formation energy", "method": {"name": "r²SCAN", "program": "dft", "known_error": "On alloys and other crystals with few anions or none in our tests, it missed measured formation enthalpies by 0.05 eV per atom and volumes by 1.5% on average. Its competing phases and elements may have used any of our builds. Put on one zero, their energies agreed within 0.13 meV per atom in nine of ten, but about one magnetic run in fifty ended in another state."}, "notes": ["A learned potential took the relaxation's first steps, and DFT finished it. No distortion of lower symmetry was looked for, except any that an order of spins or orbitals brings, so the crystal may be unstable against one.", "The hull is built from a list of measured and predicted phases of these elements, in the same method. Most of those were relaxed by a learned potential and then loosely by DFT, which in a few left the potential's cell as it was.", "In our tests the cohesive energies of 22 transition metals missed by 0.4 eV per atom on average, and a compound carries its elements' errors in proportion.", "The states at the Fermi level are averaged over about 0.1 eV.", "A label such as Sr1 counts that element's sites, in the structure's order.", "The formation energy is relative to fcc Sr (ferromagnetic in r²SCAN, unlike the real metal; the moments lower that metal by about 8 meV per Sr atom), fcc Ag and tetragonal In.", "Our list of phases has no other structure of this formula, so none was compared."], "structure": {"cell": {"a": 6.213, "c": 28.804}, "sites": [["Sr", "3a", 0, 0, 0], ["Sr", "6c", 0, 0, 0.1421], ["Ag", "6c", 0, 0, 0.3363], ["In", "3b", 0, 0, 0.5], ["In", "18h", 0.1626, 0.8374, 0.2543]], "relaxed_in": "r²SCAN", "before_relaxation": {"source": "a calculated one from the Alexandria database", "space_group": "R-3m", "cell": {"a": 6.236, "c": 29.37}, "sites": [["Sr", "3a", 0, 0, 0], ["Sr", "6c", 0, 0, 0.1416], ["Ag", "6c", 0, 0, 0.3358], ["In", "3b", 0, 0, 0.5], ["In", "18h", 0.163, 0.837, 0.2538]]}}, "values": {"formation_energy_eV_per_atom": -0.426, "energy_above_hull_meV_per_atom": 58, "cohesive_energy_eV_per_atom": 2.75, "band_gap_eV": 0.0, "states_at_fermi_level_per_eV_per_atom": 0.39, "unenhanced_sommerfeld_coefficient_mJ_per_K2_per_mol_of_atoms": 0.92, "density_g_per_cm3": 6.63, "volume_Å3_per_atom": 26.75, "magnetic_order": "none", "dimensions_of_bonding": 3, "is_polar": false, "nearest_neighbours_Å": {"Ag–In": 2.86, "In–In": 3.03, "Sr–Ag": 3.59, "Sr–In": 3.6}, "neighbours": {"Sr1": "6 Ag at 3.59 Å, 12 In at 3.85 Å and 2 Sr at 4.09 Å", "Sr2": "12 In (6 at 3.60, 3 at 3.66 and 3 at 3.68 Å) and 4 Sr (3 at 3.86 and 1 at 4.09 Å)", "Ag": "6 In (3 at 2.86 and 3 at 2.94 Å), 3 Sr at 3.59 Å and 3 Ag at 3.59 Å", "In1": "6 In at 3.12 Å and 6 Sr at 3.66 Å [icosahedron]", "In2": "2 Ag at 2.86 and 2.94 Å, 5 In (2 at 3.03, 1 at 3.12 and 2 at 3.18 Å) and 5 Sr (2 at 3.60, 1 at 3.68 and 2 at 3.85 Å) [icosahedron]"}, "lowest_mixture_of_other_formulas": [{"formula": "SrIn2", "space_group": "P6_3/mmc", "share_of_atoms": 0.542, "formation_energy_eV_per_atom": -0.621, "structure_is_from": "the Materials Project"}, {"formula": "SrAgIn3", "space_group": "I4mm", "share_of_atoms": 0.347, "formation_energy_eV_per_atom": -0.415, "structure_is_by_analogy": true}, {"formula": "Ag7In", "space_group": "Fm-3m", "share_of_atoms": 0.111, "formation_energy_eV_per_atom": -0.032, "structure_is_from": "Alexandria"}], "energy_above_that_mixture_meV_per_atom": 58}, "notes_on_the_results": {"notes": ["The relaxed crystal is itself among the listed phases, one from Alexandria.", "No moments survive from a start with parallel spins."]}, "run_times": {"relaxation_and_ground_state": ["The learned potential PET-MAD, first guess at the structure, which DFT may not use (12 atoms): 12 s on 4 vCPUs (Intel Xeon).", "r²SCAN single point, 4 runs (12 atoms): from 12 s (108 k-points, light settings) to 30 s (320 k-points) on 4 vCPUs (AMD EPYC), summing to 75 s.", "r²SCAN relaxation (12 atoms, 196 k-points, 5 steps): 12 s on 16 vCPUs (AMD EPYC).", "r²SCAN single point with band energies (12 atoms, 196 k-points, bands at 98 k-points): 16 s on 16 vCPUs (AMD EPYC).", "Together these used 13 vCPU-minutes."]}}